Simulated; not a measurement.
{"material": "Mg on α-Ga₂O₃(0001)", "family": "contacts to zinc oxide and gallium oxide", "design": {"semiconductor": "alpha-Ga2O3", "face": "(0001)", "contact": "Mg"}, "name": "Mg on α-Ga₂O₃(0001)", "semiconductor": "alpha-Ga2O3", "semiconductor_face": "(0001)", "contact": "Mg", "contact_structure": "hcp", "contact_space_group": "P6_3/mmc", "spin": "none, so any magnetic order is left out", "terminating_element": null, "segregated_element": null, "method": "Periodic cells of alternating semiconductor and contact, each with two interfaces and its own orientation of the contact, which takes the strain. The learned potential PET-MAD chose each cell's endings and arrangement. Our DFT code then relaxed all but the semiconductor's middle in r²SCAN (PAW, 480 eV). A barrier joins r²SCAN's Fermi level to the bulk's HSE06 band edges through the electrostatic potential in that middle, with spin–orbit coupling in the valence edge. It and the interface energy are means of the cell's two interfaces. The interface energy is against the bulk semiconductor and the strained contact, whose strain energy is the learned potential's, at the chemical potentials given, which are in the middle of any range that is left free, and against the pure element for any added atoms. That with no reservoir has each cell at the potentials that favour it least, of those that the two crystals allow. A relaxation has settled once its forces are under 0.12 eV/Å and the next step promises under 0.03 eV, or once they are under 0.35 eV/Å and two steps have gained under 0.03 eV.", "check_against_measurements": {"summary": "This method failed its comparison with measurements on such contacts. Against published electron barriers of 28 contacts on ZnO and β-Ga₂O₃, it was 0.57 eV off (root mean square), and 0.28 eV too low on average. The difference between two contacts was 0.75 eV off, which is worse than the 0.25 eV of predicting none, as it makes barriers vary with the metal far more than measured ones do. Compounds and interface energies are unchecked. That comparison came before the search was made to favour stoichiometric faces, and a rerun of most of its cases was still worse than predicting none. The calculated gaps of ZnO and β-Ga₂O₃ are only 2.50 and 4.19 eV, against a measured 3.35 (as quoted in Allen's thesis, University of Canterbury, 2008) and 4.88 (as quoted by Mock et al., Physical Review B 96, 245205, 2017), so hole barriers are probably too low. So these values are this method's, and aren't known to be a real contact's.", "properties": {}}, "notes": ["every interface is clean and at 0 K; the search lets the outer 3 to 4 Å of each crystal mix, which for a reactive metal can take up most or all of the contact, as that may be only 11 Å thick", "the search is short and can miss the lowest arrangement, and the barriers have no image lowering or band bending", "the k-mesh is shifted to leave out the zone's centre, so states at a band's very edge aren't sampled; a negative barrier means that the Fermi level lies in the band, and its size is rough", "VASP supplied the band edges' small steps from the k-mesh to the true extrema, and the spin–orbit shift", "in choosing the cells, any more or less O than a stoichiometric face has was priced at whichever end of the semiconductor's range of chemical potentials favours it least"], "caution": "Some of these results are doubtful; see the notes after them.", "electron_barrier_eV": -0.51, "hole_barrier_eV": 5.14, "hse06_band_gap_eV": 4.62, "interface_energy_J_per_m2": -5.17, "interface_energy_with_no_reservoir_J_per_m2": -2.28, "values_are": "means over the cells", "cells_without_a_result": 0, "barrier_standard_error_eV": 0.27, "barrier_standard_error_is": "from the 0.27 eV by which such a contact's cells usually scatter", "chemical_potentials_against_the_elements_eV": {"Ga": -2.59, "O": -1.72, "Mg": 0.0}, "cells": [{"contact_face": "(0001)", "contact_strains_percent": [2.6, 2.6], "area_angstrom2": 64.5, "formula": "Ga59Mg42O102", "electron_barrier_eV": -0.51, "hole_barrier_eV": 5.14, "interface_energy_J_per_m2": -5.17, "rough_electron_barriers_at_the_semiconductors_upper_and_lower_faces_from_the_field_in_its_middle_eV": [-0.38, -0.65], "k_mesh": [4, 4, 1], "largest_force_eV_per_angstrom": 0.06, "relaxation_settled": true, "thickest_mixed_layer_angstrom": 3.8, "contact_atoms": 42, "contact_atoms_over_3.6_angstrom_from_the_semiconductors": 19, "structure_from_the_learned_potential": {"lattice_angstrom": [[0.0, 8.633, 0.0], [-7.476, -4.317, 0.0], [2.386, 5.168, 38.297]], "species": ["Mg", "Mg", "Mg", "Mg", "Mg", "Mg", "O", "Mg", "O", "Mg", "Mg", "Mg", "O", "O", "O", "O", "Mg", "O", "O", "O", "O", "Mg", "Mg", "Ga", "Ga", "Mg", "Ga", "Ga", "Ga", "O", "O", "O", "O", "O", "O", "O", "O", "O", "Ga", "Ga", "Ga", "Ga", "Ga", "Ga", "O", "O", "O", "O", "O", "O", "O", "O", "O", "Ga", "Ga", "Ga", "Ga", "Ga", "Ga", "O", "O", "O", "O", "O", "O", "O", "O", "O", "Ga", "Ga", "Ga", "Ga", "Ga", "Ga", "O", "O", "O", "O", "O", "O", "O", "O", "O", "Ga", "Ga", "Ga", "Ga", "Ga", "Ga", "O", "O", "O", "O", "O", "O", "O", "O", "O", "Ga", "Ga", "Ga", "Ga", "Ga", "Ga", "O", "O", "O", "O", "O", "O", "O", "O", "O", "Ga", "Ga", "Ga", "Ga", "Ga", "Ga", "O", "O", "O", "O", "O", "O", "O", "O", "O", "Ga", "Ga", "Ga", "Ga", "Ga", "Ga", "O", "O", "O", "O", "O", "O", "O", "O", "O", "Ga", "Ga", "Ga", "Ga", "Ga", "Ga", "O", "O", "O", "O", "O", "O", "O", "O", "O", "Ga", "Ga", "Ga", "Ga", "Ga", "Ga", "Mg", "Mg", "O", "O", "O", "O", "O", "O", "O", "O", "O", "Mg", "Mg", "Mg", "Mg", "Mg", "O", "O", "Mg", "Mg", "Mg", "Mg", "Mg", "Mg", "Mg", "Mg", "Mg", "Mg", "Mg", "Mg", "Mg", "Mg", "Mg", "Mg", "Mg", "Mg", "Mg", "Mg", "Mg"], "cartesian_positions_angstrom": [[-6.962, -0.653, -15.539], [-3.9, -0.969, -15.42], [-4.875, 1.999, -15.407], [-1.535, 1.123, -15.33], [-5.766, 4.991, -15.182], [-2.764, 4.521, -14.636], [-4.564, 3.635, -14.265], [-7.456, 1.199, -13.177], [-1.935, 5.378, -12.994], [-0.094, 2.512, -12.824], [-2.606, -1.422, -12.757], [-5.036, 2.913, -12.524], [-6.885, 2.628, -11.892], [-7.008, -0.131, -11.709], [-1.634, 2.544, -11.544], [-6.634, -2.798, -11.421], [-2.387, 4.312, -11.407], [-1.919, -0.284, -11.278], [-3.864, -1.8, -11.247], [-4.368, 1.482, -11.214], [-4.296, 4.068, -11.138], [-5.139, -0.307, -11.225], [-0.035, 8.498, -10.917], [-2.601, 1.318, -10.539], [-5.051, 5.634, -10.404], [-7.393, 1.392, -10.409], [-0.148, 2.824, -10.15], [-4.904, 2.793, -9.755], [-2.626, -1.411, -9.74], [-1.18, 4.411, -9.585], [-5.832, -1.327, -9.387], [-0.971, 1.342, -9.208], [-5.971, 4.304, -9.222], [-0.814, 7.095, -9.13], [-3.383, 0.126, -8.998], [-6.027, 1.443, -8.989], [-3.227, 2.694, -8.974], [-3.602, 5.716, -8.917], [-2.463, 4.288, -8.167], [-5.109, -0.03, -8.126], [-0.051, 0.063, -8.098], [-2.574, 1.433, -7.59], [-7.464, 1.564, -7.553], [-4.9, 5.731, -7.419], [-6.687, -2.938, -6.876], [-1.736, 5.653, -6.867], [-6.604, 0.008, -6.863], [-1.717, 2.997, -6.83], [-1.542, 0.022, -6.797], [-6.723, 3.084, -6.754], [-4.253, -1.28, -6.767], [-3.997, 4.25, -6.755], [-4.29, 1.299, -6.743], [-0.011, 2.892, -5.924], [-2.489, -1.434, -5.902], [-4.992, 2.859, -5.872], [-4.968, 0.009, -5.273], [-7.484, -4.321, -5.257], [-2.494, 4.292, -5.297], [-3.23, -0.13, -4.524], [-0.763, 1.575, -4.555], [-3.47, 2.86, -4.519], [-5.737, 4.205, -4.535], [-3.262, 5.878, -4.568], [-5.963, -1.442, -4.554], [-0.756, 4.199, -4.546], [-5.766, 1.567, -4.532], [-0.982, 7.174, -4.544], [-2.492, 1.439, -3.657], [-4.984, -2.878, -3.657], [0.0, 5.755, -3.657], [0.0, 2.878, -3.064], [-2.492, -1.439, -3.064], [-4.984, 2.878, -3.064], [-6.72, 0.128, -2.24], [-1.736, 2.75, -2.24], [-6.498, -2.878, -2.24], [-1.736, 0.128, -2.24], [-4.228, -1.567, -2.24], [-1.513, 5.755, -2.24], [-4.228, 4.445, -2.24], [-6.72, 2.75, -2.24], [-4.005, 1.439, -2.24], [-4.984, 0.0, -1.417], [-7.476, -4.316, -1.417], [-2.492, 4.316, -1.417], [-2.492, 1.439, -0.823], [-4.984, 5.755, -0.823], [-7.476, 1.439, -0.823], [-0.757, 1.311, 0.0], [-5.741, -1.311, 0.0], [-0.979, 4.316, 0.0], [-3.249, 5.627, 0.0], [-0.757, 7.322, 0.0], [-3.471, 0.0, 0.0], [-5.741, 1.311, 0.0], [-3.249, 3.006, 0.0], [-5.963, 4.316, 0.0], [0.0, 2.878, 0.823], [-2.492, -1.439, 0.823], [-4.984, 2.878, 0.823], [-4.984, 0.0, 1.417], [-7.476, -4.316, 1.417], [-2.492, 4.316, 1.417], [-4.228, 1.567, 2.24], [-6.72, -0.128, 2.24], [-4.005, -1.439, 2.24], [-6.72, -2.75, 2.24], [-1.736, -0.128, 2.24], [-6.498, 2.878, 2.24], [-1.736, 5.884, 2.24], [-4.228, 4.188, 2.24], [-1.513, 2.878, 2.24], [-2.492, 1.439, 3.064], [-4.984, -2.878, 3.064], [0.0, 5.755, 3.064], [0.0, 2.878, 3.657], [-2.492, -1.439, 3.657], [-4.984, 2.878, 3.657], [-5.746, -1.564, 4.529], [-3.24, 0.121, 4.527], [-5.961, 1.442, 4.525], [-0.764, 7.052, 4.515], [-5.73, 4.444, 4.511], [-0.981, 1.447, 4.517], [-3.253, 2.745, 4.524], [-0.754, 4.439, 4.533], [-3.469, 5.768, 4.523], [-4.979, 0.006, 5.306], [-7.475, -4.323, 5.241], [-2.501, 4.319, 5.248], [-2.489, 1.446, 5.903], [-4.988, -2.876, 5.896], [0.006, 5.744, 5.906], [-1.521, -0.009, 6.752], [-6.71, 2.993, 6.752], [-6.718, -3.007, 6.753], [-4.012, 4.314, 6.758], [-4.206, 1.303, 6.78], [-4.241, -1.334, 6.801], [-6.521, -0.001, 6.806], [-1.696, 2.991, 6.802], [-1.729, 5.663, 6.804], [-2.506, -1.407, 7.567], [-4.98, 2.868, 7.593], [-7.445, -1.47, 7.611], [-0.002, 8.615, 8.02], [-2.486, 4.328, 8.031], [-4.991, -0.016, 8.152], [-5.704, 1.555, 8.991], [-3.253, -0.152, 9.035], [-3.43, 2.956, 9.033], [-5.984, -1.429, 9.051], [-5.84, 4.189, 9.061], [-0.756, 1.418, 9.118], [-3.254, 5.799, 9.156], [-0.928, 7.24, 9.156], [-0.878, 4.26, 9.181], [-2.542, 1.473, 9.881], [-7.375, 1.437, 9.888], [-5.042, -2.907, 9.937], [-2.566, -1.428, 10.391], [-5.006, 2.832, 10.457], [-7.44, -1.411, 10.521], [-0.106, -0.014, 10.762], [-2.472, 4.356, 10.793], [-3.986, 1.499, 11.236], [-1.669, 2.673, 11.247], [-4.326, 4.354, 11.281], [-6.682, 2.681, 11.288], [-6.514, -2.828, 11.305], [-6.772, 0.118, 11.353], [-4.148, -1.646, 11.526], [-1.866, -0.047, 11.558], [-1.697, 5.922, 11.596], [-4.941, 0.034, 12.053], [-0.026, 5.782, 12.619], [-2.525, 1.566, 12.63], [-5.123, 5.489, 12.633], [-2.632, -1.417, 12.968], [-3.736, 0.177, 13.797], [-1.857, 2.238, 14.356], [-0.062, 2.784, 14.988], [-5.29, 0.783, 15.069], [-3.055, 3.562, 15.217], [-6.294, 3.903, 15.278], [-2.297, 0.508, 15.278], [-4.354, -2.248, 15.434], [-1.042, 6.051, 15.444], [-3.596, 1.614, 17.832], [-4.626, 4.635, 17.9], [-6.744, 2.184, 17.877], [-1.399, 4.05, 17.823], [-5.723, -0.888, 17.809], [-0.329, 0.948, 17.823], [-2.516, 7.197, 17.864], [-1.767, 2.196, 20.473], [-2.847, 5.334, 20.347], [-4.966, 2.742, 20.374], [-7.138, 0.326, 20.372], [-3.966, -0.242, 20.416], [-6.095, -2.703, 20.516], [-0.638, 7.772, 20.486]]}, "structure_relaxed_in_r2scan": {"lattice_angstrom": [[0.0, 8.633, 0.0], [-7.476, -4.317, 0.0], [2.165, 5.21, 38.179]], "species": ["Mg", "Mg", "Mg", "Mg", "Mg", "Mg", "O", "Mg", "O", "Mg", "Mg", "Mg", "O", "O", "O", "O", "Mg", "O", "O", "O", "O", "Mg", "Mg", "Ga", "Ga", "Mg", "Ga", "Ga", "Ga", "O", "O", "O", "O", "O", "O", "O", "O", "O", "Ga", "Ga", "Ga", "Ga", "Ga", "Ga", "O", "O", "O", "O", "O", "O", "O", "O", "O", "Ga", "Ga", "Ga", "Ga", "Ga", "Ga", "O", "O", "O", "O", "O", "O", "O", "O", "O", "Ga", "Ga", "Ga", "Ga", "Ga", "Ga", "O", "O", "O", "O", "O", "O", "O", "O", "O", "Ga", "Ga", "Ga", "Ga", "Ga", "Ga", "O", "O", "O", "O", "O", "O", "O", "O", "O", "Ga", "Ga", "Ga", "Ga", "Ga", "Ga", "O", "O", "O", "O", "O", "O", "O", "O", "O", "Ga", "Ga", "Ga", "Ga", "Ga", "Ga", "O", "O", "O", "O", "O", "O", "O", "O", "O", "Ga", "Ga", "Ga", "Ga", "Ga", "Ga", "O", "O", "O", "O", "O", "O", "O", "O", "O", "Ga", "Ga", "Ga", "Ga", "Ga", "Ga", "O", "O", "O", "O", "O", "O", "O", "O", "O", "Ga", "Ga", "Ga", "Ga", "Ga", "Ga", "Mg", "Mg", "O", "O", "O", "O", "O", "O", "O", "O", "O", "Mg", "Mg", "Mg", "Mg", "Mg", "O", "O", "Mg", "Mg", "Mg", "Mg", "Mg", "Mg", "Mg", "Mg", "Mg", "Mg", "Mg", "Mg", "Mg", "Mg", "Mg", "Mg", "Mg", "Mg", "Mg", "Mg", "Mg"], "cartesian_positions_angstrom": [[-6.811, -0.614, -15.409], [-3.734, -0.961, -15.358], [-4.736, 1.987, -15.309], [-1.387, 1.172, -15.279], [-5.642, 5.025, -15.163], [-2.653, 4.508, -14.569], [-4.485, 3.671, -14.237], [-7.454, 1.21, -13.148], [-1.904, 5.358, -12.814], [-0.13, 2.449, -12.772], [-2.55, -1.44, -12.741], [-5.025, 2.946, -12.529], [-6.832, 2.586, -11.792], [-6.922, -0.224, -11.608], [-1.613, 2.54, -11.429], [-6.683, -2.848, -11.308], [-2.382, 4.282, -11.274], [-1.885, -0.307, -11.228], [-3.958, -1.648, -11.26], [-4.351, 1.496, -11.209], [-4.314, 4.099, -11.116], [-5.021, -0.163, -12.083], [-0.014, 8.423, -10.814], [-2.612, 1.288, -10.526], [-5.033, 5.705, -10.448], [-7.297, 1.292, -10.388], [-0.082, 2.779, -10.078], [-4.902, 2.788, -9.76], [-2.631, -1.397, -9.763], [-1.07, 4.365, -9.453], [-5.827, -1.595, -9.046], [-0.985, 1.328, -9.092], [-5.928, 4.297, -9.12], [-0.788, 7.075, -9.101], [-3.346, 0.121, -8.948], [-5.99, 1.411, -8.938], [-3.234, 2.71, -8.951], [-3.512, 5.707, -8.987], [-2.478, 4.294, -8.143], [-5.075, -0.059, -8.14], [-0.06, 0.013, -8.051], [-2.546, 1.426, -7.598], [-7.462, 1.521, -7.567], [-5.008, 5.758, -7.578], [-6.73, -3.008, -6.747], [-1.727, 5.631, -6.813], [-6.571, 0.001, -6.796], [-1.736, 2.998, -6.777], [-1.552, 0.004, -6.74], [-6.741, 3.032, -6.709], [-4.264, -1.32, -6.744], [-4.035, 4.312, -6.765], [-4.26, 1.301, -6.711], [-0.014, 2.882, -5.916], [-2.515, -1.449, -5.909], [-4.984, 2.878, -5.897], [-4.98, 0.009, -5.301], [-7.482, -4.317, -5.261], [-2.497, 4.305, -5.313], [-3.248, -0.136, -4.487], [-0.763, 1.573, -4.496], [-3.472, 2.875, -4.495], [-5.741, 4.189, -4.483], [-3.252, 5.878, -4.517], [-5.969, -1.435, -4.505], [-0.764, 4.192, -4.504], [-5.753, 1.568, -4.494], [-0.99, 7.184, -4.498], [-2.492, 1.439, -3.657], [-4.984, -2.878, -3.657], [0.0, 5.755, -3.657], [0.0, 2.878, -3.064], [-2.492, -1.439, -3.064], [-4.984, 2.878, -3.064], [-6.72, 0.128, -2.24], [-1.736, 2.75, -2.24], [-6.498, -2.878, -2.24], [-1.736, 0.128, -2.24], [-4.228, -1.567, -2.24], [-1.513, 5.755, -2.24], [-4.228, 4.445, -2.24], [-6.72, 2.75, -2.24], [-4.005, 1.439, -2.24], [-4.984, 0.0, -1.417], [-7.476, -4.316, -1.417], [-2.492, 4.316, -1.417], [-2.492, 1.439, -0.823], [-4.984, 5.755, -0.823], [-7.476, 1.439, -0.823], [-0.757, 1.311, 0.0], [-5.741, -1.311, 0.0], [-0.979, 4.316, 0.0], [-3.249, 5.627, 0.0], [-0.757, 7.322, 0.0], [-3.471, 0.0, 0.0], [-5.741, 1.311, 0.0], [-3.249, 3.006, 0.0], [-5.963, 4.316, 0.0], [0.0, 2.878, 0.823], [-2.492, -1.439, 0.823], [-4.984, 2.878, 0.823], [-4.984, 0.0, 1.417], [-7.476, -4.316, 1.417], [-2.492, 4.316, 1.417], [-4.228, 1.567, 2.24], [-6.72, -0.128, 2.24], [-4.005, -1.439, 2.24], [-6.72, -2.75, 2.24], [-1.736, -0.128, 2.24], [-6.498, 2.878, 2.24], [-1.736, 5.884, 2.24], [-4.228, 4.188, 2.24], [-1.513, 2.878, 2.24], [-2.492, 1.439, 3.064], [-4.984, -2.878, 3.064], [0.0, 5.755, 3.064], [0.0, 2.878, 3.657], [-2.492, -1.439, 3.657], [-4.984, 2.878, 3.657], [-5.742, -1.565, 4.501], [-3.249, 0.126, 4.499], [-5.963, 1.434, 4.501], [-0.759, 7.053, 4.485], [-5.738, 4.448, 4.484], [-0.986, 1.443, 4.485], [-3.249, 2.748, 4.498], [-0.756, 4.444, 4.502], [-3.474, 5.76, 4.495], [-4.981, -0.0, 5.325], [-7.48, -4.321, 5.247], [-2.497, 4.32, 5.264], [-2.498, 1.448, 5.913], [-4.996, -2.878, 5.909], [0.012, 5.739, 5.917], [-1.52, -0.015, 6.708], [-6.704, 3.002, 6.716], [-6.735, -2.994, 6.725], [-4.018, 4.306, 6.738], [-4.224, 1.313, 6.754], [-4.239, -1.327, 6.763], [-6.521, -0.014, 6.785], [-1.699, 2.997, 6.767], [-1.741, 5.652, 6.756], [-2.504, -1.413, 7.557], [-4.988, 2.871, 7.625], [-7.463, -1.467, 7.661], [0.004, 8.619, 8.005], [-2.49, 4.316, 8.03], [-5.007, -0.004, 8.172], [-5.735, 1.567, 8.977], [-3.258, -0.147, 8.977], [-3.422, 2.932, 9.02], [-5.976, -1.428, 9.041], [-5.831, 4.209, 9.031], [-0.752, 1.431, 9.067], [-3.25, 5.803, 9.086], [-0.929, 7.239, 9.062], [-0.86, 4.238, 9.126], [-2.525, 1.438, 9.93], [-7.421, 1.444, 9.954], [-5.014, -2.888, 9.978], [-2.557, -1.421, 10.335], [-4.998, 2.814, 10.475], [-7.413, -1.391, 10.565], [-0.069, 0.006, 10.721], [-2.467, 4.345, 10.788], [-3.989, 1.483, 11.233], [-1.654, 2.678, 11.24], [-4.319, 4.363, 11.25], [-6.673, 2.711, 11.265], [-6.49, -2.82, 11.296], [-6.739, 0.146, 11.328], [-4.111, -1.661, 11.446], [-1.865, 0.006, 11.393], [-1.576, 5.93, 11.414], [-4.917, 0.0, 12.115], [0.042, 5.817, 12.697], [-2.503, 1.552, 12.655], [-5.155, 5.406, 12.716], [-2.588, -1.459, 12.954], [-3.603, 0.145, 13.724], [-1.786, 2.196, 14.351], [-0.019, 2.823, 14.974], [-5.178, 0.752, 15.052], [-3.021, 3.49, 15.221], [-6.262, 3.824, 15.264], [-2.186, 0.447, 15.261], [-4.359, -2.301, 15.471], [-1.058, 5.999, 15.443], [-3.602, 1.648, 17.806], [-4.645, 4.632, 17.935], [-6.754, 2.166, 17.894], [-1.419, 4.094, 17.861], [-5.746, -0.888, 17.831], [-0.317, 0.971, 17.837], [-2.529, 7.228, 17.865], [-1.794, 2.214, 20.437], [-2.908, 5.387, 20.314], [-4.983, 2.792, 20.348], [-7.139, 0.349, 20.366], [-4.0, -0.202, 20.381], [-6.139, -2.667, 20.528], [-0.686, 7.783, 20.442]]}}], "notes_on_the_results": {"notes": ["in cell 1 one or more of the contact's atoms have at least four O neighbours, as in their oxide, which the mixed layer's thickness can miss; the barrier is that of this reacted interface", "in cell 1 the two interfaces together hold much more O than the semiconductor's formula gives, as the search could add and remove atoms; a real contact with less O to draw on could have another barrier", "at electron barriers under 0.27 eV the Fermi level is inside r²SCAN's own conduction band, whose electrons may hold the barrier up", "in its cell the two crystals have mixed, so the interface isn't abrupt: the barrier there is that of the mixed layer found, and not of the contact's own crystal and face, and the interface energy includes the heat of that reaction, as far as this thin cell and short search let it go", "the search could add or remove atoms at the chemical potentials given, as if from a reservoir, and the interface energy includes what that gained; had the two crystals been their only source, with pure elements left over, the same cells would give −2.28 J/m², or less if those elements reacted in turn"]}, "run_times": ["structure search with the learned potential PET-MAD (203 atoms): 903 s on 16 vCPUs (AMD EPYC).", "r²SCAN relaxation in our DFT code (203 atoms): 335 s on 16 vCPUs (AMD EPYC).", "r²SCAN single point in our DFT code (203 atoms): 1,046 s on 16 vCPUs (AMD EPYC)."]}